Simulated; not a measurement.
{"formula": "SrIn2As2", "space_group": "P6_3/mmc", "property": "the elastic constants, and the bulk, shear and Young's moduli", "method": {"name": "small strains, starting from the crystal as relaxed in revPBE+D3", "program": "our DFT code", "run_in": "revPBE+D3", "as_run": ["Our DFT code strained the relaxed crystal, in revPBE+D3."], "in_general": "The cell is strained slightly along each independent direction, its atoms are relaxed, and the elastic constants are read from the stresses, in the ground state's own method and magnetic order. The moduli are Hill's means for a dense polycrystal at 0 K. They say how a perfect crystal gives at first, and nothing of when it yields or breaks. Our DFT code, VASP or ABINIT gives the forces and stresses, and our own scripts fit the constants to them. Outside our DFT code they also relax the atoms, and they correct VASP's stress for its cutoff."}, "notes": ["Our DFT code strained the relaxed crystal, in revPBE+D3."], "structure": {"cell": {"a": 4.225, "c": 18.034}, "sites": [["Sr", "2a", 0, 0, 0], ["In", "4f", "1/3", "2/3", 0.1731], ["As", "4f", "1/3", "2/3", 0.6074]], "relaxed_in": "revPBE+D3", "starting_structure": "a calculated one from the Materials Project"}, "values": {"bulk_modulus_in_GPa": 48, "shear_modulus_in_GPa": 29, "Young's_modulus_in_GPa": 73}, "notes_on_the_results": {"notes": ["Elastic constants in GPa (atoms relaxed under strains of about 1%, x along a and y in the plane of a and b): C₁₁ = 90.2, C₁₂ = 26.9, C₁₃ = 28.5, C₃₃ = 88.1, C₄₄ = 27.0.", "A polycrystal, by Hill's mean: bulk modulus 48.5 GPa, shear modulus 29.3 GPa, Young's modulus 73.3 GPa, Poisson's ratio 0.25."]}, "run_times": {"this_calculation": ["Our DFT code, revPBE+D3 relaxation in a fixed cell for the elastic constants, 5 runs (10 atoms, 1,024 k-points): from 24 s (3 steps) to 75 s (4 steps) on 16 vCPUs, summing to 3.8 min.", "Our DFT code, revPBE+D3 single point for the elastic constants (10 atoms, 1,024 k-points): 17 s on 4 vCPUs (AMD EPYC).", "Together these used 62 vCPU-minutes."]}}